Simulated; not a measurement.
{"formula": "MoRu3", "space_group": "P-6m2", "property": "surface energy and work function", "of": {"face": "(1 0 -1 0)", "terminations": ["MoRu, with 2 Ru at 0.79 Å beneath it as cut", "2 Ru, with MoRu at 0.79 Å beneath it as cut"]}, "method": {"name": "r²SCAN on a slab", "program": "dft", "known_error": "In our r²SCAN tests, work functions were 0.2 eV too low on average and up to 0.7 (37 faces of 16 crystals), and five elements' mean surface energies within 21% of measurement; compounds' are untested."}, "notes": ["The surface stress is rough: in our test on one face of a metal, it went from 0.8 to 1.9 N/m with the mesh and the thickness.", "The cut breaks 33.7 Ru–Ru (2.64 to 2.73 Å), 8.4 Mo–Mo (2.73 Å) and 8.4 Mo–Ru (2.73 Å) bonds per nm², for the two new faces together.", "The slab's two sides differ, so its energy and stress are their means, and any pair of numbers is in the order of the terminations.", "The slab is bare and stoichiometric. A learned potential (PET-OMat) chose its cut and starting positions, from which r²SCAN relaxed it, with its middle held. A reconstruction may have been missed, and no other thickness was tried."], "caution": "The crystal's structure or ground state is in some doubt; see the notes after the results.", "structure": {"cell": {"a": 2.729, "c": 8.698}, "sites": [["Mo", "1a", 0, 0, 0], ["Ru", "1b", 0, 0, 0.5], ["Ru", "2h", "1/3", "2/3", 0.2559]], "relaxed_in": "r²SCAN", "starting_structure": "an ordered model of a disordered alloy, made by putting other elements into a structure from the Materials Project or the Crystallography Open Database and relaxing it with the learned potential PET-OMat", "slab": {"atoms": 28, "thickness_A": 16.5, "surface_cell": {"a": 2.73, "b": 8.7, "gamma": 90.0}}}, "values": {"mean_surface_energy_J_per_m2": 2.81, "work_function_eV": [4.48, 4.67], "mean_tensile_surface_stress_averaged_over_directions_N_per_m": 4.0, "outer_atoms_move_out_from_slab_middle_A": [{"Mo": -0.02, "Ru": -0.16}, {"Ru": -0.1}]}, "ground_state": {"method": "r²SCAN", "program": "dft", "energy_above_hull_meV_per_atom": 108, "magnetic_order": "none"}, "notes_on_the_results": {"notes": ["The remaining notes are on the crystal's structure and ground state.", "The crystal lies 108 meV per atom above another structure of this formula, one from the Materials Project in space group P6_3/mmc."]}, "run_times": {"this_property": ["The learned potential PET-OMat, first guess at the structure, which DFT may not use (4 atoms): 7 s on 4 vCPUs (AMD EPYC).", "The learned potential PET-OMat, screening and relaxations of candidate slabs, 3 runs (at most 112 atoms): from 27 s (1 face) to 75 s (14 faces) on 16 vCPUs (Intel Xeon), summing to 2.2 min.", "r²SCAN relaxation in a fixed cell (8 atoms, 196 k-points, cell with vacuum, 4 steps): 17 s on 4 vCPUs (AMD EPYC).", "r²SCAN relaxation in a fixed cell, 3 runs (28 atoms, cell with vacuum): from 39 s (70 k-points, 5 steps) to 1.8 min (56 k-points, 6 steps) on 16 vCPUs (AMD EPYC), summing to 4.1 min.", "r²SCAN single point, 4 runs: from 13 s (4 atoms, 3,200 k-points) to 90 s (4 atoms, 3,480 k-points) on 4 vCPUs (AMD EPYC), summing to 2.9 min.", "r²SCAN single point, 3 runs (28 atoms, cell with vacuum): from 46 s (140 k-points) to 2.6 min (120 k-points) on 16 vCPUs (AMD EPYC), summing to 5.5 min.", "Together these used 3.4 vCPU-hours.", "These runs were for 4 cuts of its faces together."]}}